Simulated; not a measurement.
{"formula": "AcMg3Sb3", "space_group": "R-3", "property": "relaxed structure and formation energy", "method": {"name": "r²SCAN+rVV10", "program": "dft", "known_error": "On compounds with a large volume per atom in our tests, it missed measured formation enthalpies by 0.06 eV per atom and volumes by 1.7% on average."}, "notes": ["A learned potential took the relaxation's first steps, and DFT finished it. No distortion of lower symmetry was looked for, except any that an order of spins or orbitals brings, so the crystal may be unstable against one.", "The values with spin–orbit coupling rest on a further run, with no atom moved. All the others leave it out.", "The hull is built from a list of measured and predicted phases of these elements, in the same method. Most of those were relaxed by a learned potential and then loosely by DFT, which in a few left the potential's cell as it was.", "The formation energy is relative to fcc Ac, hcp Mg and rhombohedral Sb.", "Our list of phases has no other structure of this formula, so none was compared.", "Actinium has no stable isotope, so this crystal is radioactive.", "Without spin–orbit coupling, a narrow gap in r²SCAN+rVV10 of a compound of Sb, Te, Hg or Tl can be too wide as well as too narrow.", "With spin–orbit coupling a gap in r²SCAN+rVV10 is usually too narrow, so it needn't be nearer the real one than the gap without."], "structure": {"cell": {"a": 8.171, "c": 23.387}, "sites": [["Ac", "6c", 0, 0, 0.1662], ["Mg", "18f", 0.0039, 0.3274, 0.6235], ["Sb", "18f", 0.0025, 0.3399, 0.4144]], "relaxed_in": "r²SCAN+rVV10", "before_relaxation": {"source": "a calculated one from the Alexandria database", "space_group": "R-3", "cell": {"a": 8.248, "c": 23.458}, "sites": [["Ac", "6c", 0, 0, 0.1662], ["Mg", "18f", 0.0036, 0.3298, 0.6235], ["Sb", "18f", 0.0022, 0.3384, 0.4153]]}}, "values": {"formation_energy_eV_per_atom": -0.785, "energy_above_hull_meV_per_atom": 0, "cohesive_energy_eV_per_atom": 3.31, "band_gap_eV": 1.19, "gap_is_direct": false, "least_direct_gap_eV": 1.67, "density_g_per_cm3": 4.9, "volume_Å3_per_atom": 32.2, "magnetic_order": "none", "formation_energy_with_spin_orbit_eV_per_atom": -0.784, "band_gap_with_spin_orbit_eV": 1.01, "least_direct_gap_with_spin_orbit_eV": 1.62, "dimensions_of_bonding": 3, "is_polar": false, "nearest_neighbours_Å": {"Mg–Sb": 2.85, "Ac–Sb": 3.36}, "neighbours": {"Ac": "6 Sb (3 at 3.36 and 3 at 3.37 Å) [octahedron]", "Mg": "4 Sb at 2.85 to 2.91 Å and 3 Mg (1 at 3.38 and 2 at 3.40 Å)", "Sb": "4 Mg at 2.85 to 2.91 Å and 2 Ac at 3.36 and 3.37 Å"}, "shortest_distances_of_other_pairs_Å": {"Ac–Mg": 3.97}, "lowest_mixture_of_other_formulas": [{"formula": "Mg3Sb2", "space_group": "Ia-3", "share_of_atoms": 0.714, "formation_energy_eV_per_atom": -0.492, "structure_is_from": "the Materials Project"}, {"formula": "AcSb", "space_group": "Fm-3m", "share_of_atoms": 0.286, "formation_energy_eV_per_atom": -1.499, "structure_is_by_analogy": true}], "energy_above_that_mixture_meV_per_atom": -5}, "notes_on_the_results": {"notes": ["The Mg₃Sb₂ in the mixture lies 7 meV per atom below its usual form, which is in space group P-3m1 (COD 1539534).", "The relaxed crystal is itself among the listed phases, one from Alexandria.", "No moments survive from a start with parallel spins.", "The band gap is indirect, from Γ to the zone-boundary point k = (0, 0.5, 1). The least direct gap lies at a point near k = (0.02, 0.44, 0.26). Here k is in the reciprocal axes of the conventional cell."]}, "run_times": {"relaxation_and_ground_state": ["The learned potential PET-MAD, first guess at the structure, which DFT may not use (14 atoms): 10 s on 4 vCPUs (Intel Xeon).", "r²SCAN+rVV10 single point, 2 runs (14 atoms): 49 s (16 k-points) and 2.4 min (25 k-points, spin-polarised) on 4 vCPUs (Intel Xeon).", "r²SCAN+rVV10 single point (14 atoms, 98 k-points): 31 s on 16 vCPUs (Intel Xeon).", "r²SCAN+rVV10 relaxation (14 atoms, 25 k-points, 5 steps): 56 s on 16 vCPUs (Intel Xeon).", "r²SCAN+rVV10 single point with band energies, 3 runs (14 atoms, 25 k-points): from 27 s (bands at 30 k-points) to 35 s (bands at 44 k-points) on 16 vCPUs (Intel Xeon), summing to 91 s.", "r²SCAN+rVV10 single point with band energies (14 atoms, 25 k-points, bands at 15 k-points): 92 s on 4 vCPUs (Intel Xeon).", "r²SCAN+rVV10+SOC single point with band energies, 2 runs (14 atoms, 16 k-points): 2.1 min (bands at 12 k-points) and 18 min (with a search for the band edges over many further k-points) on 16 vCPUs (Intel Xeon).", "Together these used 6.4 vCPU-hours."]}}